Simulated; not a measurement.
{"formula": "Tl3PO4", "space_group": "P6_3", "property": "phonon spectrum", "method": {"name": "harmonic phonons by finite displacements in r²SCAN", "program": "The DFT code for the forces and phonopy 4.13 for the dynamical matrices, with our own scripts for the force constants, their interpolation and the sums", "known_error": "In our tests of r²SCAN on insulators without moments, the highest optical frequency at Γ, without any longitudinal shift, was typically 1.3% from the measured one (91 crystals) and the entropy at 298 K 1.2% (62), with nine in ten within about 6 and 4%, but one soft polar mode was 30% too low. Those tests had phonopy's usual interpolation, and not this one, which hasn't been tested against measurement. It's least sure for the softest sound waves, which it can make too stiff or too soft, and so for the displacements, above all in layers, chains or molecules."}, "notes": ["The force constants are from frozen waves at 4 distinct wavevectors, on a superlattice that is at least 10 Å across.", "The LO–TO splitting is from Born charges and ε∞ found by perturbation theory with r²SCAN.", "The optical frequencies at Γ are without the shift of the longitudinal modes.", "The sums over the modes are given whether or not the crystal survives to each temperature, and leave out anharmonicity and thermal expansion.", "An instability between the calculated wavevectors could be missed, as could a weak one to a uniform strain.", "The Debye temperature is that of a Debye spectrum with the same mean frequency, and can lie far from the usual one, which rests on the sound waves.", "The vibrations are calculated without spin–orbit coupling, which can shift them with such heavy atoms.", "The remaining notes are on the crystal's structure and ground state.", "The gap in r²SCAN is typically 20 to 30% too narrow, by our tests.", "With spin–orbit coupling a gap in r²SCAN is usually too narrow, so it needn't be nearer the real one than the gap without."], "structure": {"cell": {"a": 8.527, "c": 5.088}, "sites": [["Tl", "6c", 0.0904, 0.3594, 0], ["P", "2b", "1/3", "2/3", 0.4871], ["O", "2b", "1/3", "2/3", 0.1794], ["O", "6c", 0.1383, 0.5374, 0.5829]], "relaxed_in": "r²SCAN", "starting_structure": "a calculated one from the Materials Project"}, "values": {"has_imaginary_modes": false, "highest_frequency_cm-1": 1027, "optical_frequencies_at_gamma_cm-1": [33, 34, 42, 42, 46, 46, 50, 50, 53, 56, 56, 67, 67, 84, 86, 101, 119, 125, 125, 128, 128, 175, 175, 186, 198, 204, 204, 405, 405, 410, 410, 532, 533, 545, 545, 551, 551, 897, 898, 938, 942, 983, 983, 1010, 1010], "highest_longitudinal_frequency_at_gamma_cm-1": 1027, "frequencies_at_zone_boundary_cm-1": {"M": [14, 26, 30, 31, 35, 39, 41, 42, 45, 46, 47, 49, 54, 57, 62, 68, 86, 87, 106, 112, 122, 133, 143, 150, 173, 177, 188, 205, 218, 238, 403, 405, 407, 409, 532, 533, 543, 545, 554, 567, 898, 898, 939, 940, 983, 1014, 1016, 1026], "L": [28, 28, 33, 33, 36, 36, 41, 41, 45, 45, 59, 59, 64, 64, 67, 67, 78, 78, 119, 119, 132, 132, 143, 143, 175, 175, 184, 184, 201, 201, 410, 410, 414, 414, 537, 537, 546, 546, 548, 548, 906, 906, 955, 955, 993, 993, 999, 999], "A": [31, 31, 34, 34, 39, 39, 44, 44, 44, 44, 62, 62, 65, 65, 67, 67, 73, 73, 115, 115, 126, 126, 133, 133, 170, 170, 184, 184, 209, 209, 406, 406, 417, 417, 539, 539, 545, 545, 549, 549, 906, 906, 961, 961, 992, 992, 994, 994]}, "dispersion_cm-1": {"(ζ, 0, 0)": {"ζ = 0": [0, 0, 0, 33, 34, 42, 42, 46, 46, 50, 50, 53, 56, 58, 67, 67, 84, 86, 101, 119, 125, 125, 128, 154, 175, 175, 186, 198, 204, 237, 405, 405, 410, 411, 532, 533, 545, 545, 551, 568, 897, 898, 938, 942, 983, 1010, 1010, 1027], "ζ = 1/4*": [12, 17, 19, 31, 36, 39, 42, 45, 45, 48, 51, 51, 53, 56, 65, 68, 85, 87, 104, 115, 122, 130, 138, 152, 174, 175, 190, 202, 210, 237, 404, 405, 408, 410, 532, 533, 545, 545, 551, 568, 898, 898, 939, 941, 983, 1012, 1013, 1026], "ζ = 1/2": [14, 26, 30, 31, 35, 39, 41, 42, 45, 46, 47, 49, 54, 57, 62, 68, 86, 87, 106, 112, 122, 133, 143, 150, 173, 177, 188, 205, 218, 238, 403, 405, 407, 409, 532, 533, 543, 545, 554, 567, 898, 898, 939, 940, 983, 1014, 1016, 1026]}, "(ζ, ζ, 0)": {"ζ = 0": [0, 0, 0, 33, 34, 42, 42, 46, 46, 50, 50, 53, 56, 58, 67, 67, 84, 86, 101, 119, 125, 125, 128, 154, 175, 175, 186, 198, 204, 237, 405, 405, 410, 411, 532, 533, 545, 545, 551, 568, 897, 898, 938, 942, 983, 1010, 1010, 1027], "ζ = 1/3*": [26, 26, 28, 32, 32, 37, 39, 44, 45, 45, 48, 48, 55, 58, 58, 67, 86, 86, 111, 111, 120, 141, 141, 151, 167, 188, 188, 214, 214, 230, 403, 406, 406, 409, 532, 532, 544, 547, 547, 571, 898, 898, 940, 940, 987, 1015, 1015, 1024], "ζ = 1/2": [14, 26, 30, 31, 35, 39, 41, 42, 45, 46, 47, 49, 54, 57, 62, 68, 86, 87, 106, 112, 122, 133, 143, 150, 173, 177, 188, 205, 218, 238, 403, 405, 407, 409, 532, 533, 543, 545, 554, 567, 898, 898, 939, 940, 983, 1014, 1016, 1026]}, "(0, 0, ζ)": {"ζ = 0": [0, 0, 0, 34, 39, 42, 42, 46, 46, 50, 50, 53, 56, 56, 67, 67, 84, 91, 119, 124, 125, 125, 128, 128, 175, 175, 198, 204, 204, 226, 405, 405, 410, 410, 532, 545, 545, 549, 551, 551, 898, 904, 942, 982, 983, 983, 1010, 1010], "ζ = 1/4*": [24, 24, 35, 35, 36, 36, 38, 40, 44, 45, 49, 55, 63, 64, 67, 68, 79, 83, 116, 122, 124, 125, 132, 133, 170, 181, 187, 195, 201, 221, 405, 405, 410, 419, 532, 543, 544, 547, 547, 554, 903, 904, 947, 976, 984, 986, 1004, 1005], "ζ = 1/2": [31, 31, 34, 34, 39, 39, 44, 44, 44, 44, 62, 62, 65, 65, 67, 67, 73, 73, 115, 115, 126, 126, 133, 133, 170, 170, 184, 184, 209, 209, 406, 406, 417, 417, 539, 539, 545, 545, 549, 549, 906, 906, 961, 961, 992, 992, 994, 994]}}, "density_of_states": {"bin_width_cm-1": 100, "percent_of_modes": [38, 20, 5, 0, 8, 12, 0, 0, 1, 11, 5]}, "mean_frequency_cm-1": 321, "mean_frequency_by_element_cm-1": {"Tl": 56, "P": 606, "O": 449}, "debye_temperature_of_the_mean_frequency_K": 616, "widest_gap_cm-1": 326, "branch_groups": [{"branches": 18, "range_cm-1": [0, 91], "kinetic_energy_percent": {"Tl": 93}}, {"branches": 6, "range_cm-1": [101, 154], "kinetic_energy_percent": {"O": 70, "P": 17, "Tl": 14}}, {"branches": 6, "range_cm-1": [167, 238], "kinetic_energy_percent": {"O": 82, "P": 12}}, {"branches": 4, "range_cm-1": [403, 419], "kinetic_energy_percent": {"O": 99}}, {"branches": 6, "range_cm-1": [531, 571], "kinetic_energy_percent": {"O": 77, "P": 23}}, {"branches": 2, "range_cm-1": [897, 906], "kinetic_energy_percent": {"O": 92}}, {"branches": 6, "range_cm-1": [938, 1027], "kinetic_energy_percent": {"O": 58, "P": 42}}], "zero_point_energy_meV_per_atom": 59.8, "vibrational_free_energy_meV_per_atom": {"50 K": 58, "100 K": 52, "200 K": 29, "298 K": -2, "600 K": -133, "1000 K": -362}, "vibrational_entropy_J_per_K_mol_atoms": {"50 K": 8.2, "100 K": 16.1, "200 K": 26.5, "298 K": 33.8, "600 K": 48.7, "1000 K": 60.7}, "isochoric_heat_capacity_J_per_K_mol_atoms": {"50 K": 9.4, "100 K": 13.3, "200 K": 17.1, "298 K": 19.4, "600 K": 22.8, "1000 K": 24.1}, "isochoric_specific_heat_at_298_K_J_per_g_K": 0.22, "mean_on_site_force_constant_N_per_m": {"Tl": 54, "P": 917, "O": 282}, "rms_displacement_along_one_axis_at_298_K_Å": {"Tl": 0.153, "P": 0.12, "O": 0.157}, "rms_displacement_along_one_axis_at_0_K_Å": {"Tl": 0.043, "P": 0.047, "O": 0.069}, "rms_displacement_by_axis_at_298_K_Å": {"Tl": {"c": 0.158, "perpendicular to c": 0.15}, "P": {"c": 0.11, "perpendicular to c": 0.125}, "O": {"c": 0.149, "perpendicular to c": 0.161}}}, "measured": ["Measured: heat capacity 163.76 J/(mol K), or 20.47 J/(K·mol of atoms) (298 K).", "Measured: heat capacity 163.76 J/(mol K) (298 K).", "Measured: standard entropy 270.5 J/(mol K), or 33.812 J/(K·mol of atoms) (298 K).", "Measured: standard entropy 270.5 J/(mol K) (298 K)."], "ground_state": {"method": "r²SCAN", "program": "dft", "energy_above_hull_meV_per_atom": 0, "magnetic_order": "none"}, "notes_on_the_results": {"notes": ["For the interpolation, each force constant, apart from the dipoles' part, which is summed by Ewald's method, is shared among its pair's periodic images, with weights that fall as the seventh power of their distance, and the shares are then adjusted to meet Born and Huang's conditions of rotational invariance and zero stress. That leaves the modes at the superlattice's own wavevectors as they were calculated.", "The zone's boundary is listed only where a wave doubles the cell. The softest mode there has 87% of its kinetic energy on Tl, and moves the atoms mostly perpendicular to c.", "The dispersion's lines are in the reciprocal axes of the conventional cell, and run from Γ up to the wave that doubles the primitive cell. A point with * is interpolated, which is least sure for the lowest branches, and can make a real mode imaginary, or an imaginary one real. At ζ = 0 the longitudinal modes have their shift for that direction."]}, "run_times": {"this_property": ["r²SCAN single point (16 atoms, 72 k-points): 22 s on 4 vCPUs (AMD EPYC).", "r²SCAN single point, 72 runs: from 9 s (16 atoms, 72 k-points) to 30 s (32 atoms, 36 k-points) on 16 vCPUs, summing to 23 min.", "r²SCAN DFPT permittivity and Born charges with their ground state (16 atoms, 45 k-points, further k-points of its own for the field's response): 17 s on 16 vCPUs (AMD EPYC).", "phonopy, phonon spectrum and thermal properties from given force constants (16 atoms): 4 s on 4 vCPUs (AMD EPYC).", "phonopy, phonon spectrum and thermal properties from given force constants (16 atoms): 26 s on 1 vCPU (Intel Xeon).", "phonopy, phonon density of states from given force constants (16 atoms): 9 s on 1 vCPU (Intel Xeon).", "phonopy, phonon dispersion from given force constants (16 atoms): 1 s on 1 vCPU (Intel Xeon).", "Together these used 6.2 vCPU-hours."]}}